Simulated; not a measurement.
{"formula": "Ni2SiO4", "space_group": "Fd-3m", "property": "relaxed structure and ground state", "method": {"name": "B3LYP", "program": "dft", "in_general": "The crystal is relaxed with density functional theory in a plane-wave PAW code, using B3LYP, a hybrid functional that was fitted to molecules, with a fifth of exact exchange, with spin. DFT starts from a learned potential's guess (PET-MAD or PET-OMat) where that lies near the starting structure, and from the starting structure too where the guess goes far. A few collinear magnetic orders are tried wherever a moment survives, and the relaxation keeps the starting symmetry unless such an order lowers it. All this is at 0 K, for perfectly ordered crystals, without zero-point energy, spin–orbit coupling, a Hubbard U or long-range dispersion forces. Here r²SCAN relaxes each crystal first and searches its magnetic orders. B3LYP then relaxes it again on a coarser k-mesh, and its energy is corrected to the usual mesh by the change that r²SCAN shows between the two. In HSE06, where we tested it, that leaves an error of about 2 meV per atom in an insulator, and up to 20 in a metal. Where both functionals give a crystal no moments and a gap of over 0.15 eV, and r²SCAN shows that the coarser mesh displaces its structure, that is corrected in the same way.", "caveats": ["Elemental Ni's magnetic order and energy are in doubt, since its d orbitals have several states. In our tests in HSE06, a ferromagnet of lower symmetry lay 0.05 eV per atom below the cubic one that was compared."]}, "notes": ["Elemental Ni's magnetic order and energy are in doubt, since its d orbitals have several states. In our tests in HSE06, a ferromagnet of lower symmetry lay 0.05 eV per atom below the cubic one that was compared."], "structure": {"origin_choice": 2, "cell": {"a": 8.114}, "sites": [["Ni", "16c", 0, 0, 0], ["Si", "8b", 0.375, 0.375, 0.375], ["O", "32e", 0.2568, 0.2568, 0.2568]], "relaxed_in": "B3LYP", "starting_structure": "a measured one from the Crystallography Open Database", "before_relaxation": {"space_group": "Fd-3m", "origin_choice": 2, "cell": {"a": 8.045}, "sites": [["Ni", "16c", 0, 0, 0], ["Si", "8b", 0.375, 0.375, 0.375], ["O", "32e", 0.2561, 0.2561, 0.2561]]}}, "values": {"volume_Å3_per_atom": 9.54, "density_g_per_cm3": 5.21, "formation_energy_eV_per_atom": -2.095, "band_gap_eV": 4.72, "least_direct_gap_eV": 4.76, "magnetic_order": "antiferromagnetic", "net_spin_moment_μB_per_formula_unit": 0.0, "largest_atomic_spin_moment_μB": 1.69}, "measured": ["Measured at 293 K: a = 8.045 Å (Yamanaka, Physics and Chemistry of Minerals, 1986; COD 9005817). That crystal was made under high pressure. The relaxed volume is 2.6% larger. In the measured cell, the relaxed fractional coordinates put every atom within 0.01 Å of its measured place."], "notes_on_the_results": {"notes": ["Relaxed Ni₂SiO₄: space group Fd-3m, 14 atoms in the primitive cell, 9.54 Å³ per atom, 5.21 g/cm³", "Neighbours: Ni has 6 O at 2.08 Å [NiO₆ octahedron]. Si has 4 O at 1.66 Å [SiO₄ tetrahedron]. O has 1 Si at 1.66 Å and 3 Ni at 2.08 Å. The shortest Ni–Ni distance is 2.87 Å, Ni–Si 3.36 Å and Si–Si 3.51 Å.", "Formation energy: −2.095 eV per atom, from ferromagnetic fcc Ni (space group Fm-3m), Si (space group Fd-3m) and O₂ molecules.", "Magnetism: antiferromagnetic, with no net moment. Spins are opposed in 1/3 of the Ni–Ni pairs at 2.87 Å. The spins form (100) layers 2.0 Å apart, two up and two down. The moments within atomic spheres, whose radii are about 0.4 of each atom's shortest bond and so grow with it, are Ni ±1.69; O ±0.11 and ±0.04 μB. r²SCAN searched the magnetic orders from seven collinear starts, and its best with opposed spins was then relaxed in B3LYP, as were parallel spins. In B3LYP it lies 1.3 meV per Ni below them. In r²SCAN itself, the best order with opposed spins lies 3.6 meV per Ni below parallel spins.", "r²SCAN had relaxed the crystal to 9.28 Å³ per atom.", "Band gap (B3LYP): 4.72 eV, indirect. The least direct gap is 4.76 eV. That is in the zone of the magnetic cell, which is twice as large as the crystal's primitive cell and folds its bands. On this structure r²SCAN's gap is 2.62 eV, and its least direct gap is 2.65 eV."]}, "run_times": {"this_calculation": ["r²SCAN single point, 14 runs: from 3 s (14 atoms, 4×4×4 k-mesh, light settings) to 96 s (28 atoms, 216 k-points, spin-polarised) on 4 vCPUs, summing to 3.5 min.", "r²SCAN single point (28 atoms, 150 k-points, spin-polarised): 46 s on 16 vCPUs (Intel Xeon).", "r²SCAN relaxation, 2 runs (spin-polarised, 4 steps): 9 s (14 atoms, 4×4×4 k-mesh) and 44 s (28 atoms, 216 k-points) on 4 vCPUs.", "B3LYP single point, 2 runs (spin-polarised): 43 s (14 atoms, 4×4×4 k-mesh) and 80 s (28 atoms, 32 k-points) on 16 vCPUs (AMD EPYC).", "PBEsol+U single point, 2 runs (spin-polarised): 6 s (14 atoms, 3×3×3 k-mesh) and 21 s (28 atoms, 18 k-points) on 4 vCPUs (Intel Xeon Platinum 8259CL).", "B3LYP single point, 2 runs (spin-polarised): 45 s (14 atoms, 4×4×4 k-mesh) and 2.5 min (28 atoms, 32 k-points) on 16 vCPUs (AMD EPYC).", "B3LYP relaxation, 2 runs (spin-polarised, 5 steps): 51 s (14 atoms, 4×4×4 k-mesh) and 1.7 min (28 atoms, 32 k-points) on 16 vCPUs (AMD EPYC).", "r²SCAN single point with band energies, 2 runs (28 atoms, 150 k-points, spin-polarised): 20 s (bands at 22 k-points) and 56 s (bands at 65 k-points) on 16 vCPUs (AMD EPYC).", "B3LYP single point with band energies (28 atoms, 32 k-points, bands at 2 k-points, spin-polarised): 1.8 min on 16 vCPUs (Intel Xeon).", "Together these used 3.5 vCPU-hours."]}}